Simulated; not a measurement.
{"formula": "NaAgMg2Br6", "space_group": "C2/c", "property": "Bader charges", "method": {"name": "r²SCAN+rVV10, with Bader's analysis of the density", "program": "our DFT code", "known_error": "In our tests on over 100 crystals, our DFT code's and VASP's mean charges of an element differed by 0.01 e in the median, and by about 0.3 e at most, in perchlorates, where our DFT code's match a calculation with all the electrons."}, "notes": ["Sites are numbered by element in the order of the structure's list, and are given only where an element's atoms differ by 0.05 e or more.", "A Bader charge is not an oxidation state: in a salt it's usually smaller, and in an alloy it also counts how the atoms share the space.", "Our own script averages the atoms' charges, and gives any maximum of the density on a bond between two like atoms of a non-metal or metalloid to those atoms.", "The remaining notes are on the crystal's structure and ground state.", "r²SCAN+rVV10 puts Cu's and Ag's filled d levels too high, so such a compound's gap is typically 1 to 2 eV too narrow, and can close."], "structure": {"cell": {"a": 13.511, "b": 12.313, "c": 7.137, "beta": 101.11}, "sites": [["Na", "4e", 0, 0.2418, 0.25], ["Ag", "4e", 0, 0.5993, 0.25], ["Mg", "8f", 0.1967, 0.0899, 0.7954], ["Br", "8f", 0.1165, 0.4197, 0.127], ["Br", "8f", 0.1309, 0.2546, 0.6204], ["Br", "8f", 0.1284, 0.0767, 0.1026]], "relaxed_in": "r²SCAN+rVV10", "starting_structure": "a calculated one from the Alexandria database"}, "values": {"mean_charges_e": {"Na": 0.88, "Ag": 0.55, "Mg": 1.69, "Br": -0.8}, "charges_of_unlike_sites_e": {"Br1": -0.76, "Br2": -0.78, "Br3": -0.86}, "mean_basin_volumes_Å3": {"Na": 9.6, "Ag": 20.2, "Mg": 6.6, "Br": 41.4}}, "ground_state": {"method": "r²SCAN+rVV10", "program": "our DFT code", "energy_above_hull_meV_per_atom": 77, "magnetic_order": "none"}, "run_times": {"this_property": ["Our DFT code, r²SCAN+rVV10 single point with Bader charges (20 atoms, 75 k-points): 14 s on 16 vCPUs (Intel Xeon)."]}}